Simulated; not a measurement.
{"formula": "Pd2Ag3Au4", "space_group": "C2/m", "property": "relaxed structure and formation energy", "method": {"name": "r²SCAN", "program": "dft", "known_error": "On alloys and other crystals with few anions or none in our tests, it missed measured formation enthalpies by 0.05 eV per atom and volumes by 1.5% on average. Its competing phases and elements may have used any of our builds. Put on one zero, their energies agreed within 0.13 meV per atom in nine of ten, but about one magnetic run in fifty ended in another state."}, "notes": ["A learned potential took the relaxation's first steps, and DFT finished it. No distortion of lower symmetry was looked for, except any that an order of spins or orbitals brings, so the crystal may be unstable against one.", "The values with spin–orbit coupling rest on a further run, with no atom moved. All the others leave it out.", "The hull is built from a list of measured and predicted phases of these elements, in the same method. Most of those were relaxed by a learned potential and then loosely by DFT, which in a few left the potential's cell as it was.", "In our tests the cohesive energies of 22 transition metals missed by 0.4 eV per atom on average, and a compound carries its elements' errors in proportion.", "The states at the Fermi level are averaged over about 0.1 eV.", "A label such as Ag1 counts that element's sites, in the structure's order.", "The formation energy is relative to fcc Pd (ferromagnetic in r²SCAN, unlike the real metal; the moments lower that metal by about 10 meV per Pd atom), fcc Ag and fcc Au.", "Our list of phases has no other structure of this formula, so none was compared."], "values": {"formation_energy_eV_per_atom": -0.115, "energy_above_hull_meV_per_atom": 2, "cohesive_energy_eV_per_atom": 3.5, "band_gap_eV": 0.0, "states_at_fermi_level_per_eV_per_atom": 0.28, "unenhanced_sommerfeld_coefficient_mJ_per_K2_per_mol_of_atoms": 0.65, "density_g_per_cm3": 14.56, "volume_Å3_per_atom": 16.78, "magnetic_order": "none", "formation_energy_with_spin_orbit_eV_per_atom": -0.115, "band_gap_with_spin_orbit_eV": 0.0, "states_at_fermi_level_with_spin_orbit_per_eV_per_atom": 0.29, "dimensions_of_bonding": 3, "is_polar": false, "nearest_neighbours_Å": {"Ag–Au": 2.85, "Pd–Au": 2.86}, "neighbours": {"Pd": "7 Au (4 at 2.86, 2 at 2.87 and 1 at 2.88 Å) and 5 Ag (4 at 2.88 and 1 at 2.89 Å) [cuboctahedron]", "Ag1": "8 Au (2 at 2.86 and 6 at 2.87 Å) and 4 Pd at 2.88 Å [cuboctahedron]", "Ag2": "6 Au (1 at 2.85, 3 at 2.88 and 2 at 2.89 Å), 3 Ag (2 at 2.86 and 1 at 2.89 Å) and 3 Pd (2 at 2.88 and 1 at 2.89 Å) [cuboctahedron]", "Au1": "6 Ag at 2.85 to 2.89 Å, 3 Pd (2 at 2.86 and 1 at 2.87 Å) and 3 Au (2 at 2.87 and 1 at 2.91 Å) [cuboctahedron]", "Au2": "4 Pd (2 at 2.86, 1 at 2.87 and 1 at 2.88 Å), 4 Ag (1 at 2.86, 2 at 2.87 and 1 at 2.88 Å) and 4 Au (2 at 2.87 and 2 at 2.88 Å) [cuboctahedron]"}, "lowest_mixture_of_other_formulas": [{"formula": "PdAgAu2", "space_group": "P4/mmm", "share_of_atoms": 0.606, "formation_energy_eV_per_atom": -0.122, "structure_is_from": "Alexandria"}, {"formula": "Pd2Ag4Au3", "space_group": "C2/m", "share_of_atoms": 0.273, "formation_energy_eV_per_atom": -0.115, "structure_is_from": "Alexandria"}, {"formula": "PdAg6Au5", "space_group": "Immm", "share_of_atoms": 0.121, "formation_energy_eV_per_atom": -0.095, "structure_is_from": "Alexandria"}], "energy_above_that_mixture_meV_per_atom": 2}, "structure": {"cell": {"a": 9.04, "b": 4.063, "c": 8.649, "beta": 108.02}, "sites": [["Pd", "4i", 0.3329, 0, 0.7781], ["Ag", "2a", 0, 0, 0], ["Ag", "4i", 0.3322, 0, 0.4442], ["Au", "4i", 0.0004, 0, 0.3319], ["Au", "4i", 0.3332, 0, 0.1116]], "relaxed_in": "r²SCAN", "before_relaxation": {"source": "a calculated one from the Alexandria database", "space_group": "C2/m", "cell": {"a": 9.123, "b": 4.079, "c": 8.808, "beta": 108.03}, "sites": [["Pd", "4i", 0.3329, 0, 0.7785], ["Ag", "2a", 0, 0, 0], ["Ag", "4i", 0.3325, 0, 0.4443], ["Au", "4i", 0.0006, 0, 0.3317], ["Au", "4i", 0.3334, 0, 0.1115]]}}, "notes_on_the_results": {"notes": ["The relaxed crystal is itself among the listed phases, one from Alexandria.", "No lower state came from starting with parallel or opposed spins."]}, "run_times": {"relaxation_and_ground_state": ["The learned potential PET-MAD, first guess at the structure, which DFT may not use (9 atoms): 12 s on 4 vCPUs (AMD EPYC).", "r²SCAN single point, 3 runs (9 atoms): from 9 s to 14 s (both of those: 240 k-points, light settings) on 4 vCPUs (AMD EPYC), summing to 37 s.", "r²SCAN single point, 9 runs: from 9 s (9 atoms, 240 k-points, spin-polarised, light settings) to 49 s (18 atoms, 120 k-points, spin-polarised, light settings) on 16 vCPUs, summing to 3.0 min.", "r²SCAN relaxation, 2 runs (9 atoms): 13 s (240 k-points, 6 steps) and 24 s (576 k-points, 5 steps) on 16 vCPUs (AMD EPYC).", "r²SCAN single point with band energies (9 atoms, 300 k-points, bands at 432 k-points): 16 s on 16 vCPUs (AMD EPYC).", "r²SCAN single point with density of states (9 atoms, 144 k-points, 1,152-point k-mesh for the density of states): 9 s on 16 vCPUs (AMD EPYC).", "r²SCAN+SOC single point with density of states (9 atoms, 144 k-points, 1,152-point k-mesh for the density of states): 49 s on 16 vCPUs (AMD EPYC).", "Together these used 81 vCPU-minutes."]}}